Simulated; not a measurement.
{"formula": "Ca2Zn5Al", "space_group": "Cmcm", "property": "orbital make-up of the electronic states", "method": {"name": "r²SCAN, with Löwdin's projections of the states", "program": "our DFT code", "known_error": "In our tests on 61 crystals, our DFT code and VASP agreed within 0.05 eV on a centre and 1 point on a share nine times in ten, but another choice of orbitals often changes a share by 10 to 60% of itself, and typically moves a centre by 0.1 eV, or by 0.3 for an early metal's d and 0.7 for a metal's p."}, "notes": ["Our DFT code projects the states on free atoms' orbitals, made orthogonal by Löwdin's method, and our own script averages over energy, so counts and shares are approximate.", "A shell's centre is the mean energy of the middle 80% of its filled states, over all its element's atoms, and its marks are the means around their 10% and 90% points. Its count includes its share of the bonds, so a formally empty shell has one too.", "In our tests against measurement (in arXiv:1505.05245 and arXiv:2007.11150), r²SCAN put the d states of Zn and Cd 1.6 to 3.2 eV too high.", "Energies are from the Fermi level, and states are counted down to −17 eV. A shell may have gaps between its marks, so its centre is a mean and needn't be a level. Weight in a distant band can pull a mark far out, and the centre too.", "Densities of states are of both spins, and are converged to about 5%, except beside narrow peaks and in dips. Those at the Fermi level are averaged over about 0.1 eV, so beside a steep edge they take in its tail.", "The empty d shell of Ca is projected on for the shares, and not for the counts.", "The d shell of Ca is wide enough to take in part of the neighbours' states, so its weight at the Fermi level can be too high."], "caution": "Some of these results are doubtful; see the notes after them.", "structure": {"cell": {"a": 4.382, "b": 15.987, "c": 9.033}, "sites": [["Ca", "4a", 0, 0, 0], ["Ca", "4c", 0, 0.2039, 0.25], ["Zn", "4c", 0, 0.3992, 0.25], ["Zn", "8f", 0, 0.1843, 0.6095], ["Zn", "8f", 0, 0.3475, 0.518], ["Al", "4c", 0, 0.5598, 0.25]], "relaxed_in": "r²SCAN", "starting_structure": "a calculated one from the Alexandria database"}, "values": {"filled_shells": {"Zn 3d": {"electrons_per_atom": 10.0, "centre_eV": -7.42, "lower_mark_eV": -7.9, "upper_mark_eV": -7.0}, "Al 3p": {"electrons_per_atom": 3.3, "centre_eV": -1.85, "lower_mark_eV": -5.0, "upper_mark_eV": -0.4}}, "states_at_the_fermi_level_per_eV_per_atom": 0.5, "mean_states_per_eV_per_atom_in_ranges_from_the_fermi_level": {"−1.5 to 0 eV": 0.44, "−0.3 to 0 eV": 0.49, "0 to 0.3 eV": 0.51, "0 to 1.5 eV": 0.36}, "shares_at_the_fermi_level_percent": {"Ca 3d": 33, "Al 3p": 19, "Zn 3d": 1, "the rest": 46}, "states_at_the_fermi_level_per_eV_per_atom_of_its_element": {"Ca 3d": 0.66, "Zn 3d": 0.008, "Al 3p": 0.76}}, "ground_state": {"method": "r²SCAN", "program": "our DFT code", "energy_above_hull_meV_per_atom": 52, "magnetic_order": "none"}, "notes_on_the_results": {"notes": ["Within 1.5 eV of the Fermi level the density of states, per eV and atom and averaged over about 0.1 eV, is highest (0.54) at +0.10 eV. It stays above half of that from −2.08 to +1.13 eV, which reaches beyond those 1.5 eV. Within 1.5 eV of the Fermi level it is lowest (0.22) at +1.35 eV.", "The rest of the states lies in shells that aren't named, such as most elements' outer s, or in no orbital, as between the atoms. At the Fermi level it is so large that the named shells are a poor description. Most metals' empty p shells aren't projected on, so their neighbours' counts and shares take in part of that weight."]}, "run_times": {"this_property": ["Our DFT code, r²SCAN single point with density of states, 2 runs (16 atoms, 324 k-points, 2,048-point k-mesh for the density of states): 60 to 78 s each on 16 vCPUs (AMD EPYC).", "Of these, the runs added for the analysis of the shells (methods run: r²SCAN) used 16 vCPU-minutes.", "Of these, the runs added for the analysis of the Fermi level (methods run: r²SCAN) used 21 vCPU-minutes.", "A calculation may also rest on runs that weren't added for it."]}}